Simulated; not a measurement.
{"formula": "ZnF2", "space_group": "P4_2/mnm", "property": "point defect", "of": {"defect": "O on F's site"}, "method": {"name": "HSE06 supercell at one k-point, with the atoms held where r²SCAN left them after a search in PBEsol, and corrected for its size", "program": "VASP 6.6.1, with our DFT code for the band gap and the permittivities, and pydefect 0.10.1 for the correction", "known_error": "Only two deep acceptors' levels were checked, which were 0.06 and 0.13 eV deeper than measured."}, "notes": ["Charges from +1 to −1 were calculated, in a supercell of 78 atoms whose images lie 9.9 Å apart. There, at one mean-value k-point, away from Γ, VASP relaxed twelve defect structures with PBEsol, and then, with r²SCAN, the best at each charge that the defect held. A relaxation stops, often at its first step in the second functional, once it is predicted to gain under 4 meV more in the first or 8 meV in the second, and that gain is counted. One that runs out of steps may have up to 50 meV left. The size correction (after Kumagai and Oba) uses a static permittivity of 6.4 to 8.1 by axis.", "Each charge's spin was chosen at a k-point that splits degenerate levels, and in PBEsol unless another came close there, so a higher one may be the true one. Only the nearest neighbours are listed, so longer bonds may be left out.", "The remaining notes are on the crystal's structure and ground state.", "The gap of a halide in r²SCAN is typically 25 to 35% too narrow, by our tests."], "caution": "Some of these results are doubtful; see the notes after them.", "values": {"host_band_gap_eV": 6.15, "stable_charges": [1, 0, -1], "further_charges_may_be_stable": true, "transition_levels": [{"charges": "+1/0", "above_valence_band_eV": 0.31, "below_conduction_band_eV": 5.84}, {"charges": "0/-1", "above_valence_band_eV": 3.3, "below_conduction_band_eV": 2.86}]}, "structure": {"cell": {"a": 4.703, "c": 3.127}, "sites": [["Zn", "2a", 0, 0, 0], ["F", "4f", 0.3032, 0.3032, 0]], "relaxed_in": "r²SCAN", "starting_structure": "a measured one from the Crystallography Open Database"}, "ground_state": {"method": "r²SCAN", "program": "our DFT code", "energy_above_hull_meV_per_atom": 0, "magnetic_order": "none"}, "notes_on_the_results": {"notes": ["VASP then ran HSE06 on three of the defect's structures and on the perfect cell, with the atoms held. Those are the states that were stable in r²SCAN or might become so, and the hybrid hasn't tested any other charge. The valence-band top is the perfect cell's highest level, moved by r²SCAN's step from its k-point to the true top, and the gap of 6.2 eV is HSE06's by our DFT code.", "As the Fermi level rises through the gap, the defect's charge goes from +1 to 0, then −1. (+1/0) lies 0.31 eV above the valence-band top and 5.84 eV below the conduction-band bottom. (0/−1) lies 3.30 eV above the valence-band top and 2.86 eV below the conduction-band bottom.", "Counting from the valence-band top, the study from r²SCAN's energies, in the same gap, has (0/−1) at 3.26 eV.", "At a charge of −1, it has 3 Zn at 1.88 Å, where F had 3 Zn at 2.03 Å. At a charge of 0, with one unpaired electron and 96% of the atoms' spin on one O, it has 3 Zn at 2.03 Å, where F had 3 Zn at 2.03 Å. At a charge of +1, with two unpaired electrons and 64% of the atoms' spin on one O, it has 3 Zn at 2.03 to 2.09 Å, where F had 3 Zn at 2.03 Å.", "At a charge of +1, HSE06 leaves a force of 0.7 eV/Å, net of any in the perfect cell, on an atom, so that state might gain up to some tenths of an eV by relaxing.", "The study in r²SCAN has these doubts, which the hybrid hasn't tested. A second hole may bond this O to a neighbouring anion, and the search began from few such forms, if any. In our runs most acceptors of this kind with so deep a level also had a stable positive charge, so one may have been missed here, with its level.", "In the study in r²SCAN, the last hole at a charge of +1 is bound hardly more deeply, if at all, than one that traps itself in the perfect crystal, which gains 0.93 eV with its self-interaction avoided. So it may belong or pass to the host, and that charge may not be stable. HSE06 often makes so wide a gap too narrow, by a few tenths of an eV or, in the widest, by over 2 eV, so levels may lie further from one edge or both than is given, and one just inside the true gap may be missed."]}, "run_times": {"this_property": ["Our DFT code, r²SCAN single point (6 atoms, 128 k-points): 5 s on 4 vCPUs (AMD EPYC).", "Our DFT code, HSE06 single point with band energies (6 atoms, 64 k-points, bands at 2 k-points): 11 s on 16 vCPUs (AMD EPYC).", "Our DFT code, r²SCAN single point with band energies (6 atoms, 250 k-points, bands at 4 k-points): 6 s on 4 vCPUs (AMD EPYC).", "Our DFT code, r²SCAN DFPT Γ-point phonons, permittivity and Born charges with their ground state (6 atoms, 128 k-points, further k-points of its own for the field's response): 23 s on 4 vCPUs (AMD EPYC).", "pydefect, finite-size charge corrections, 14 runs: 2 to 4 s each on 4 vCPUs (AMD EPYC), summing to 34 s.", "Its runs, timed or not, include those on the perfect crystal, and the semilocal search for the defect's structures."]}}